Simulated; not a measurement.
{"formula": "Ba2CrNbO6", "space_group": "P6_3/mmc", "property": "effective masses", "method": {"name": "r²SCAN+U without spin–orbit coupling or phonons, as the bare bands' conductivity masses, averaged over each edge's carriers at 300 K", "program": "The DFT code and BoltzTraP2 26.3.1"}, "notes": ["A carrier's mass is the harmonic mean over directions.", "The distance to the next band is the least at one k-point, among the states within 0.1 eV of the edge.", "The masses are averaged over magnetic domains.", "The moments are held in their order, which a real crystal may have lost at 300 K. Another order, even of nearly the same energy, can halve or double a heavy mass.", "Values are capped at 50 mₑ. A heavier mass is only rough, and the interpolation's noise can make it far too light.", "These masses can depend strongly on the U, and with the same U two codes differed by a quarter in one of our tests. Real carriers in such a crystal may hop as small polarons, which are left out.", "The remaining notes are on the crystal's structure and ground state.", "In our tests on oxides, the gap in r²SCAN with a U missed measured ones by 0.5 eV on average, and was about as often too wide as too narrow.", "r²SCAN+U can choose the wrong magnetic order, or give one to a crystal that really has none."], "caution": "Some of these results are doubtful; see the notes after them.", "structure": {"cell": {"a": 5.749, "c": 18.842}, "sites": [["Ba", "2a", 0, 0, 0], ["Ba", "2c", "1/3", "2/3", 0.25], ["Ba", "4f", "1/3", "2/3", 0.6409], ["Cr", "4e", 0, 0, 0.183], ["Nb", "4f", "1/3", "2/3", 0.0644], ["O", "6g", 0.5, 0, 0], ["O", "6h", 0.8496, 0.6992, 0.25], ["O", "12k", 0.1696, 0.3392, 0.1212]], "relaxed_in": "r²SCAN+U (U = 1 eV on Cr)", "starting_structure": "a calculated one from the Materials Project"}, "values": {"electron_mass_mₑ": 1.5, "electron_masses_by_direction_mₑ": {"in the ab plane": 1.0, "along c": "over 50"}, "electron_density_of_states_mass_mₑ": 3.6, "effective_density_of_conduction_states_at_300_K_per_cm3": 1.7e+20, "distance_to_the_next_conduction_band_of_its_spin_eV": 0.0, "hole_mass_mₑ": 7.3, "hole_masses_by_direction_mₑ": {"in the ab plane": 5.1, "along c": 47}, "hole_density_of_states_mass_mₑ": 14, "effective_density_of_valence_states_at_300_K_per_cm3": 1.3e+21, "distance_to_the_next_valence_band_of_its_spin_eV": 0.0}, "ground_state": {"method": "r²SCAN+U", "program": "dft", "energy_above_hull_meV_per_atom": 0, "magnetic_order": "antiferromagnetic"}, "notes_on_the_results": {"notes": ["Electrons: 1.03 mₑ in the ab plane and 86 along c, with a harmonic mean of 1.53. Their density-of-states mass, with all bands and valleys, is 3.63 mₑ. At the edge's own wavevector, the next band of its spin lies 0.02 eV higher. Among the states within 0.1 eV of the edge, that vertical distance falls to zero.", "Two bands of one spin meet at the valence top.", "The magnetic cell is twice as large as the crystal's primitive cell. That folds the bands, so the next band can be the same one, brought from another wavevector."], "on_the_method": {"known_error": "We have no test on magnets or on bands as narrow as its holes', whose masses depend strongly on the functional and the U, and whose real carriers often hop as small polarons."}}, "run_times": {"this_property": ["r²SCAN+U single point with band energies, 11 runs (80 atoms, 48 k-points, spin-polarised): from 46 s (bands at 1 k-point) to 6.5 min (bands at 108 k-points) on 16 vCPUs (AMD EPYC), summing to 48 min.", "BoltzTraP2, band interpolation and Boltzmann transport (80 atoms, 40 bands, 349 irreducible k-points): 6 s on 4 vCPUs (Intel Xeon).", "Together these used 13 vCPU-hours."]}}